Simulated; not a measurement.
{"formula": "C12H11N3O", "space_group": "P2_1", "property": "refractive index and optical absorption", "method": {"name": "r²SCAN+rVV10 by independent particles, moved to HSE06's gap, without excitons, local fields, phonons or spin–orbit coupling", "program": "dft", "known_error": "In our tests on three crystals of molecules or rare-gas atoms the refractive index was 6 to 9% too high, partly because their relaxed cells are denser than the measured ones."}, "notes": ["Local fields, which are strong in a molecule or a molecular ion, would lower the index most along its bonds, and can halve the birefringence, though they hardly changed a carbonate's.", "The onsets rest on HSE06's gap, which is too narrow in such crystals, and leave out excitons, which lower a real edge and so take back much of that error, or reverse it. In our two tests, that gap lay 0.3 and 0.4 eV above the measured edge of absorption.", "Coordinates of k are in the reciprocal axes of the conventional cell.", "The remaining notes are on the crystal's structure and ground state.", "In a crystal of molecules, the gap in r²SCAN+rVV10 was typically 35 to 45% narrower than by G₀W₀ in our tests."], "values": {"refractive_index_at_long_wavelengths": 1.95, "electronic_permittivity": 3.9, "refractive_index_at_589_nm": 2.13, "refractive_index_at_589_nm_by_polarisation": {"at 47° from c": 1.63, "along b": 2.09, "at 21° from a": 2.68}, "birefringence_at_long_wavelengths": 0.706, "birefringence_at_589_nm": 1.046, "abbe_number": 4.7, "onset_of_direct_absorption_at_1_per_μm_eV": 3.01, "onset_above_band_gap_eV": 0.14, "onset_of_direct_absorption_at_10_per_μm_eV": 3.01, "direct_absorption_at_589_nm_per_μm": 0, "efficiency_of_an_ideal_solar_cell_0.5_μm_thick_by_direct_absorption_percent": 3.9}, "structure": {"cell": {"a": 8.795, "b": 6.069, "c": 10.172, "beta": 115.34}, "sites": [["C", "2a", 0.1105, 0, 0.1814], ["C", "2a", 0.1209, 0.7905, 0.1297], ["C", "2a", 0.1437, 0.7536, 0.6616], ["C", "2a", 0.1771, 0.5912, 0.5793], ["C", "2a", 0.2122, 0.9642, 0.6718], ["C", "2a", 0.2326, 0.159, 0.2], ["C", "2a", 0.2541, 0.7396, 0.0975], ["C", "2a", 0.2747, 0.6426, 0.5067], ["C", "2a", 0.3145, 0.0112, 0.6023], ["C", "2a", 0.345, 0.8514, 0.5185], ["C", "2a", 0.3652, 0.1083, 0.1671], ["C", "2a", 0.3789, 0.897, 0.1157], ["H", "2a", 0.0262, 0.6687, 0.1184], ["H", "2a", 0.1218, 0.4292, 0.5679], ["H", "2a", 0.1809, 0.0899, 0.7317], ["H", "2a", 0.222, 0.3208, 0.2397], ["H", "2a", 0.264, 0.5761, 0.0586], ["H", "2a", 0.2944, 0.5181, 0.4392], ["H", "2a", 0.3679, 0.1748, 0.6119], ["H", "2a", 0.38, 0.4271, 0.8665], ["H", "2a", 0.4204, 0.8901, 0.4606], ["H", "2a", 0.4607, 0.231, 0.1815], ["H", "2a", 0.4767, 0.1868, 0.9371], ["O", "2a", 0.1386, 0.3984, 0.8138], ["N", "2a", 0.0232, 0.7262, 0.7167], ["N", "2a", 0.0251, 0.5437, 0.7801], ["N", "2a", 0.4916, 0.348, 0.9199]], "relaxed_in": "r²SCAN+rVV10", "starting_structure": "a measured one from the Crystallography Open Database"}, "ground_state": {"method": "r²SCAN+rVV10", "program": "dft", "energy_above_hull_meV_per_atom": 280, "magnetic_order": "none"}, "notes_on_the_results": {"notes": ["Every transition is moved up by 0.68 eV, which makes the least direct gap 3.01 eV, as in HSE06. The band gap in HSE06 is 2.86 eV, and without phonons nothing is absorbed between the two.", "The transition across r²SCAN+rVV10's least direct gap, at a point near k = (0.2, 0.22, 0.33), is allowed: its Kane energy 2|p|²/m is 1.01 eV, as a mean over polarisations.", "The polarisations' onsets lie close together: their spread, from where one reaches 1 per μm to where all do, is 0.03 eV.", "Up to 10 eV, the mean ε₂, smoothed by 0.1 eV, has 6 peaks, of which the lowest in energy and the most prominent are 12 at 3.1 eV, 0.94 at 3.7 eV, 5.2 at 6.0 eV and 1.9 at 7.3 eV.", "The mean indices, the absorption, its onsets and the efficiency are from n and k averaged over the three principal polarisations, whose permittivities are the eigenvalues of the complex tensor. The electronic permittivity is the mean of those eigenvalues in the static limit, and so needn't be the mean index squared.", "Sunlight (AM1.5G) offers 2.7 mA/cm² above the band gap of 2.86 eV, of which a film 500 nm thick on a mirror, with no reflection at its front, absorbs 1.7 by direct transitions. With only the radiative loss of a perfect absorber with that gap, a film's efficiency would be 3.9%.", "At photon energies where a polarisation has a negative ε₁ and an ε₂ under 0.05, it reflects light and hardly absorbs it, so its k counts as zero in the absorption, the onsets and the efficiency. That holds for a uniform film, and for these smeared lines, which have no far tails. Lines with tails could absorb much of that light, and so could a film of very fine grains, unless all three ε₁ are negative. Counting that k would raise the efficiency from 3.9 to 4.3%.", "The remaining notes are on the crystal's structure and ground state.", "Its volume ends 8% smaller than in the measured structure from which it began. The calculation leaves out thermal and zero-point expansion."]}, "run_times": {"this_property": ["HSE06 single point with band energies (54 atoms, 24 k-points, bands at 6 k-points): 29 s on 32 vCPUs (AMD EPYC).", "r²SCAN+rVV10 single point with independent-particle optics (54 atoms, 36 k-points, 18-point k-mesh for the optics, 204 bands, k·p interpolation between the k-points): 19 s on 16 vCPUs (AMD EPYC).", "r²SCAN+rVV10 single point with independent-particle optics (54 atoms, 36 k-points, 1 k-point for the optics, 69 empty bands): 30 s on 16 vCPUs (AMD EPYC).", "Together these used 29 vCPU-minutes."]}}